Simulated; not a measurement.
{"formula": "FeNbMoO6", "space_group": "P4_2nm", "property": "lattice thermal conductivity", "of": {"temperature_K": 300}, "method": {"name": "harmonic phonons by finite displacements in r²SCAN+U", "program": "Our DFT code for the forces and phonopy 4.13 for the interpolation, with our own scripts for the force constants and sums", "known_error": "In our tests of r²SCAN, 11 of 136 crystals with a measured structure had an imaginary mode, and in 7 crystals whose lowest mode was at 20i to 73i cm⁻¹, VASP's lay within 9 cm⁻¹ of it."}, "notes": ["The remaining notes are on the crystal's structure and ground state.", "The gap in r²SCAN+U may be too narrow, but a U on Mo or W can also open a gap in a crystal that is really a metal.", "r²SCAN+U can choose the wrong magnetic order, or give one to a crystal that really has none."], "caution": "Some of these results are doubtful; see the notes after them.", "structure": {"cell": {"a": 4.683, "c": 9.362}, "sites": [["Fe", "2a", 0, 0, 0], ["Nb", "2a", 0, 0, 0.3382], ["Mo", "2a", 0, 0, 0.6652], ["O", "4c", 0.1934, 0.1934, 0.497], ["O", "4c", 0.2077, 0.2077, 0.8201], ["O", "4c", 0.2151, 0.2151, 0.1766]], "relaxed_in": "r²SCAN+U (U = 2.5 eV on Fe and 2.7 eV on Mo)", "starting_structure": "a calculated one from the Alexandria database"}, "values": {"conductivity_W_per_m_K": null}, "ground_state": {"method": "r²SCAN+U", "program": "our DFT code", "energy_above_hull_meV_per_atom": 56, "magnetic_order": "antiferromagnetic"}, "notes_on_the_results": {"notes": ["No conductivity was calculated, since the Boltzmann equation needs every phonon to be real.", "There are imaginary modes at 5 of the 6 wavevectors that were calculated. The lowest calculated mode is 37i cm⁻¹ at A. It has 56% of its kinetic energy on Nb, 28% on Mo and 11% on Fe, and moves the atoms mostly perpendicular to c. Nb moves furthest. So the crystal would distort at 0 K, unless zero-point motion prevents it. Heat can make such a structure stable, which harmonic phonons can't show."]}, "run_times": {"this_property": ["Our DFT code, r²SCAN+U single point, 28 runs (36 atoms, 256 k-points, spin-polarised): 2.0 to 19 min each on 16 vCPUs, summing to 2.8 h.", "Our DFT code, r²SCAN+U single point, 46 runs (72 atoms, 128 k-points, spin-polarised): 2.4 to 12 min each on 32 vCPUs, summing to 3.9 h.", "Our DFT code, PBEsol+U single point, 2 runs (36 atoms, 32 k-points, spin-polarised): 23 to 30 s each on 4 vCPUs (Intel Xeon).", "Our DFT code, PBEsol+U single point (36 atoms, 100 k-points, spin-polarised): 26 s on 16 vCPUs (Intel Xeon).", "Our DFT code, PBEsol+U search for the lowest filling of the orbitals (36 atoms, 9 k-points, spin-polarised, light settings): 2.0 min on 4 vCPUs (Intel Xeon).", "Our DFT code, PBEsol+U relaxation (36 atoms, 32 k-points, spin-polarised, 7 steps): 26 s on 16 vCPUs (AMD EPYC).", "Our DFT code, PBEsol+U single point with band energies, 4 runs (36 atoms, 100 k-points, spin-polarised): from 16 s (bands at 15 k-points) to 1.7 min (bands at 41 k-points) on 16 vCPUs, summing to 3.0 min.", "Our DFT code, PBEsol+U DFPT permittivity and Born charges with their ground state (36 atoms, 75 k-points, 144-point k-mesh for the field's response in a reduced basis, spin-polarised): 5.8 min on 32 vCPUs (AMD EPYC).", "phonopy, phonon spectrum and thermal properties from given force constants (18 atoms): 3 s on 4 vCPUs (AMD EPYC).", "phonopy, phonon density of states from given force constants (18 atoms): 2 s on 4 vCPUs (AMD EPYC).", "Together these used 174 vCPU-hours."]}}